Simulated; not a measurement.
{"material": "amorphous Al₀.₉Mg₀.₁O₁.₂₄N₀.₁₄ on GaN", "family": "amorphous insulators on GaN and silicon carbide", "design": {"channel": "GaN", "host": "Al", "guest": "Mg", "share": 0.1, "nitrogen": 0.1}, "what": "one cell of amorphous Al₀.₉Mg₀.₁O₁.₂₄N₀.₁₄", "formula": "Al47Mg5N7O65", "method": "Quenched from the melt with the learned potential PET-MAD, which also gave the vibrations, and relaxed with its cell in r²SCAN (our DFT code). The gap with vibrations is from one snapshot, so its difference from the gap at rest is noisy. A gap is at Γ. It passes over one filled level for every 20 anions, and up to as many empty ones that are spread over fewer than ten atoms. The optical permittivity is from r²SCAN in VASP.", "check_against_measurements": {"summary": "Barriers for holes were compared with 18 photoemission values from three groups, mostly of simple oxides on GaN. A change of insulator within one group's values was 0.63 eV off, against 1.03 eV for predicting no change, but among the metal oxides alone it was hardly better than predicting no change. Barriers for electrons failed the same check (1.6 eV off, no better than no change), and oxynitrides, the interface's own dipole and the other properties are unchecked.", "properties": {"barrier for holes": {"bar": "missed, with an error in a change of 0.63 eV, where 0.5 was allowed and predicting no change gives 1.03", "least_change_taken_as_resolved": "0.65 eV"}}, "failed": {"barrier for electrons": "an error in a change of 1.63 eV, against a bar of 0.50 and 1.60 for predicting no change"}}, "known_limit": "Against 12 measured cases on GaN and SiC, ten of this method's conduction edges were within about 0.8 eV, as often high as low. MgO's was about 3 eV too low, and that of an oxide of Al and Ti 1.5 eV too high. So a change in the barrier for electrons between insulators was no better than predicting none.", "caveats": ["By our own rule, a cell is partly crystallised if its cations' strongest Bragg peak is over half a perfect crystal's. Glassy ones have 0.15 to 0.4 of it, and some lie between.", "The hybrid's gaps of these glasses can miss those of real films by about 2 eV either way. Silica's is 9.9 eV against a measured 8.9 (Afanas'ev and Stesmans, 2000), and MgO's barriers on GaN are 2.3 eV for holes and 0.1 for electrons, against a measured 1.2 and 2.8 (Supardan and colleagues, 2019)."], "quench_ps": 14.7, "partly_crystallised": false, "gap_ev": {"r2scan": 4.036, "hse06": 5.028, "dielectric_dependent_pbe0": 6.791, "dielectric_dependent_pbe0_with_vibrations": 6.63}, "cations": {"Al": {"anions_around": 4.277, "median_bond_angstrom": 1.807}, "Mg": {"anions_around": 4.4, "median_bond_angstrom": 2.031}}, "largest_force_left_ev_angstrom": 0.028, "structure_from_learned_potential": {"lattice_angstrom": [[11.344, 0.0, 0.0], [0.0, 11.344, 0.0], [0.0, 0.0, 11.344]], "sites_fractional": [["O", 0.4692, 0.8147, 0.4722], ["Mg", 0.928, 0.2206, 0.3882], ["N", 0.9774, 0.9131, 0.2451], ["Al", 0.5592, 0.3429, 0.7159], ["Al", 0.0292, 0.7047, 0.5273], ["Al", 0.889, 0.0336, 0.1758], ["Al", 0.229, 0.3855, 0.3633], ["O", 0.5412, 0.3319, 0.9875], ["O", 0.3958, 0.2981, 0.712], ["O", 0.7493, 0.149, 0.6074], ["Al", 0.407, 0.5853, 0.7242], ["Al", 0.4278, 0.1271, 0.7581], ["Al", 0.5059, 0.9382, 0.3885], ["Al", 0.7685, 0.8842, 0.7627], ["O", 0.3089, 0.1236, 0.8734], ["O", 0.0246, 0.8548, 0.5067], ["Al", 0.3122, 0.7447, 0.4802], ["O", 0.0168, 0.2365, 0.5267], ["Al", 0.1136, 0.8698, 0.6434], ["O", 0.7445, 0.203, 0.9496], ["O", 0.3987, 0.6769, 0.1319], ["Al", 0.1318, 0.3957, 0.0046], ["Al", 0.3871, 0.1649, 0.2812], ["Mg", 0.9456, 0.1202, 0.6206], ["Al", 0.2702, 0.2018, 0.0099], ["Al", 0.38, 0.686, 0.9724], ["Al", 0.7525, 0.0217, 0.5159], ["Al", 0.3545, 0.8692, 0.7206], ["O", 0.4024, 0.7327, 0.7666], ["O", 0.3436, 0.2814, 0.3719], ["O", 0.3094, 0.0913, 0.6436], ["O", 0.6963, 0.776, 0.1521], ["Al", 0.2718, 0.0275, 0.5027], ["O", 0.7496, 0.7702, 0.369], ["O", 0.2677, 0.5079, 0.7273], ["O", 0.8857, 0.0094, 0.019], ["O", 0.6546, 0.7912, 0.8152], ["Al", 0.9049, 0.5074, 0.8901], ["O", 0.5704, 0.182, 0.764], ["N", 0.7269, 0.0427, 0.1768], ["N", 0.1636, 0.6474, 0.4638], ["O", 0.0861, 0.8878, 0.9995], ["Al", 0.6944, 0.3474, 0.9488], ["Al", 0.9859, 0.9677, 0.9121], ["Al", 0.1156, 0.6446, 0.0373], ["Al", 0.6327, 0.9138, 0.1456], ["O", 0.6498, 0.6686, 0.577], ["Al", 0.5419, 0.8832, 0.8792], ["O", 0.807, 0.4025, 0.5535], ["O", 0.2289, 0.9154, 0.8059], ["O", 0.1214, 0.2466, 0.058], ["O", 0.2954, 0.7678, 0.3224], ["O", 0.7521, 0.2327, 0.3829], ["O", 0.9589, 0.4031, 0.1252], ["O", 0.4464, 0.4334, 0.1512], ["Al", 0.7368, 0.0568, 0.9887], ["O", 0.2569, 0.898, 0.1257], ["Al", 0.7364, 0.1823, 0.7779], ["Al", 0.1039, 0.8706, 0.1566], ["Al", 0.0999, 0.3358, 0.593], ["O", 0.6998, 0.3503, 0.7898], ["O", 0.3912, 0.0463, 0.3971], ["O", 0.1732, 0.5154, 0.0821], ["O", 0.8944, 0.0455, 0.4559], ["O", 0.017, 0.3919, 0.8925], ["O", 0.2275, 0.4011, 0.5248], ["Al", 0.7145, 0.288, 0.5233], ["O", 0.3905, 0.6248, 0.5573], ["O", 0.1469, 0.2715, 0.7355], ["O", 0.4143, 0.8401, 0.9667], ["O", 0.5382, 0.2035, 0.2483], ["O", 0.2832, 0.5211, 0.2996], ["O", 0.6351, 0.0217, 0.412], ["Al", 0.3725, 0.8193, 0.1941], ["O", 0.4996, 0.9023, 0.2341], ["O", 0.9943, 0.6339, 0.9396], ["O", 0.468, 0.966, 0.765], ["Al", 0.176, 0.5583, 0.6069], ["Al", 0.8181, 0.4608, 0.1378], ["O", 0.92, 0.8546, 0.8137], ["O", 0.2282, 0.7151, 0.9585], ["Al", 0.2742, 0.3597, 0.7841], ["O", 0.7044, 0.358, 0.151], ["O", 0.0389, 0.476, 0.6212], ["N", 0.0895, 0.7117, 0.6823], ["O", 0.7847, 0.4746, 0.9801], ["Mg", 0.8655, 0.7651, 0.2306], ["Al", 0.0335, 0.2833, 0.1827], ["Al", 0.6761, 0.6685, 0.267], ["O", 0.7683, 0.8858, 0.6012], ["Al", 0.5285, 0.6614, 0.4828], ["Al", 0.0187, 0.2433, 0.8393], ["Al", 0.7674, 0.7459, 0.5172], ["Al", 0.19, 0.6473, 0.3032], ["O", 0.2706, 0.8718, 0.5772], ["N", 0.8547, 0.589, 0.7583], ["O", 0.1521, 0.033, 0.4129], ["Al", 0.4252, 0.5594, 0.2384], ["Al", 0.245, 0.8716, 0.9617], ["O", 0.0717, 0.0973, 0.8766], ["O", 0.6106, 0.9599, 0.9964], ["Al", 0.9718, 0.7019, 0.7941], ["O", 0.1003, 0.7109, 0.1839], ["N", 0.2826, 0.3527, 0.9425], ["O", 0.8887, 0.6461, 0.5218], ["Mg", 0.6699, 0.6178, 0.7457], ["O", 0.95, 0.1642, 0.2274], ["Al", 0.4155, 0.4265, 0.994], ["Al", 0.8839, 0.5137, 0.616], ["O", 0.8054, 0.5906, 0.22], ["O", 0.0983, 0.3324, 0.3116], ["Mg", 0.397, 0.3168, 0.5332], ["Al", 0.1916, 0.0758, 0.7677], ["O", 0.3335, 0.1585, 0.1399], ["O", 0.7507, 0.0233, 0.8226], ["Al", 0.5587, 0.3239, 0.1488], ["Al", 0.0162, 0.9655, 0.3975], ["Al", 0.6723, 0.1357, 0.2949], ["O", 0.0823, 0.0181, 0.6662], ["N", 0.5434, 0.6082, 0.3319], ["O", 0.5359, 0.5024, 0.721], ["O", 0.4313, 0.5569, 0.9155], ["O", 0.5671, 0.3175, 0.5575], ["O", 0.8969, 0.207, 0.7625]]}, "structure_after_r2scan": {"lattice_angstrom": [[11.395, -0.106, -0.105], [-0.106, 11.405, 0.165], [-0.105, 0.165, 11.177]], "sites_fractional": [["O", 0.4717, 0.8166, 0.4768], ["Mg", 0.9341, 0.2214, 0.3794], ["N", 0.9794, 0.9096, 0.2465], ["Al", 0.5623, 0.342, 0.7091], ["Al", 0.03, 0.7111, 0.5272], ["Al", 0.8911, 0.0306, 0.1752], ["Al", 0.2304, 0.3758, 0.36], ["O", 0.5466, 0.3387, 0.9902], ["O", 0.4003, 0.2967, 0.7062], ["O", 0.754, 0.1505, 0.6075], ["Al", 0.41, 0.5839, 0.7287], ["Al", 0.4288, 0.1266, 0.7541], ["Al", 0.5057, 0.9401, 0.3892], ["Al", 0.7646, 0.8855, 0.7639], ["O", 0.3112, 0.1229, 0.8691], ["O", 0.0286, 0.8596, 0.5111], ["Al", 0.3162, 0.7457, 0.487], ["O", 0.0041, 0.2467, 0.5287], ["Al", 0.1159, 0.8738, 0.6525], ["O", 0.7415, 0.2021, 0.9521], ["O", 0.3965, 0.6766, 0.1287], ["Al", 0.1459, 0.4014, 0.9856], ["Al", 0.3864, 0.1623, 0.2763], ["Mg", 0.944, 0.1245, 0.6257], ["Al", 0.2683, 0.199, 0.0016], ["Al", 0.3761, 0.6895, 0.9632], ["Al", 0.7554, 0.0264, 0.5129], ["Al", 0.3526, 0.8692, 0.7236], ["O", 0.3909, 0.7299, 0.7723], ["O", 0.3505, 0.2812, 0.3609], ["O", 0.3088, 0.0948, 0.6387], ["O", 0.6903, 0.7757, 0.1492], ["Al", 0.2724, 0.0289, 0.4992], ["O", 0.7481, 0.7711, 0.3682], ["O", 0.2681, 0.5061, 0.7278], ["O", 0.8853, 0.0073, 0.0175], ["O", 0.6498, 0.7929, 0.8177], ["Al", 0.9049, 0.5044, 0.8974], ["O", 0.5719, 0.1815, 0.7626], ["N", 0.7299, 0.0401, 0.1772], ["N", 0.1661, 0.6501, 0.4769], ["O", 0.0823, 0.8801, 0.001], ["Al", 0.6938, 0.3447, 0.9402], ["Al", 0.9848, 0.965, 0.9135], ["Al", 0.1154, 0.6413, 0.0434], ["Al", 0.6308, 0.9132, 0.1486], ["O", 0.653, 0.6708, 0.5807], ["Al", 0.5417, 0.8862, 0.8803], ["O", 0.8049, 0.4105, 0.5482], ["O", 0.2249, 0.9148, 0.8016], ["O", 0.1118, 0.2511, 0.0337], ["O", 0.2998, 0.7629, 0.3259], ["O", 0.7567, 0.2284, 0.3818], ["O", 0.9499, 0.4056, 0.126], ["O", 0.4467, 0.4352, 0.1519], ["Al", 0.7366, 0.0551, 0.9906], ["O", 0.2561, 0.8943, 0.1267], ["Al", 0.7387, 0.1806, 0.7772], ["Al", 0.1045, 0.8649, 0.1607], ["Al", 0.0991, 0.3382, 0.5923], ["O", 0.705, 0.3477, 0.7816], ["O", 0.3912, 0.0443, 0.3948], ["O", 0.1758, 0.5104, 0.0782], ["O", 0.8968, 0.0463, 0.453], ["O", 0.0197, 0.3979, 0.8848], ["O", 0.23, 0.3773, 0.5206], ["Al", 0.719, 0.2909, 0.518], ["O", 0.397, 0.6274, 0.5635], ["O", 0.1482, 0.2666, 0.7387], ["O", 0.4099, 0.8442, 0.964], ["O", 0.5371, 0.1975, 0.2409], ["O", 0.2814, 0.5188, 0.3038], ["O", 0.6352, 0.0233, 0.4109], ["Al", 0.3732, 0.8152, 0.1934], ["O", 0.4984, 0.9019, 0.2346], ["O", 0.99, 0.6332, 0.9482], ["O", 0.4671, 0.9666, 0.7613], ["Al", 0.1622, 0.5773, 0.6342], ["Al", 0.813, 0.4625, 0.1443], ["O", 0.9153, 0.8542, 0.8158], ["O", 0.2239, 0.7148, 0.9586], ["Al", 0.2799, 0.3545, 0.7746], ["O", 0.7029, 0.3613, 0.1756], ["O", 0.04, 0.4764, 0.6253], ["N", 0.0857, 0.7145, 0.691], ["O", 0.7789, 0.4702, 0.9812], ["Mg", 0.8597, 0.7674, 0.2289], ["Al", 0.0313, 0.2859, 0.1684], ["Al", 0.6738, 0.667, 0.2683], ["O", 0.7691, 0.8885, 0.6009], ["Al", 0.5301, 0.6643, 0.4853], ["Al", 0.0234, 0.2399, 0.8556], ["Al", 0.7693, 0.7494, 0.5191], ["Al", 0.1928, 0.6437, 0.3154], ["O", 0.2711, 0.8734, 0.578], ["N", 0.8545, 0.5876, 0.7612], ["O", 0.1528, 0.0391, 0.4074], ["Al", 0.4222, 0.559, 0.239], ["Al", 0.2404, 0.8706, 0.9625], ["O", 0.0777, 0.0897, 0.8794], ["O", 0.6077, 0.9623, 0.9978], ["Al", 0.966, 0.7033, 0.8007], ["O", 0.1039, 0.7046, 0.1907], ["N", 0.2911, 0.3509, 0.9366], ["O", 0.8902, 0.6513, 0.5236], ["Mg", 0.6721, 0.6146, 0.7498], ["O", 0.9534, 0.1625, 0.2177], ["Al", 0.4208, 0.429, 0.9921], ["Al", 0.8843, 0.5154, 0.6177], ["O", 0.803, 0.5938, 0.2208], ["O", 0.1019, 0.3237, 0.3001], ["Mg", 0.3995, 0.3122, 0.5258], ["Al", 0.1904, 0.0819, 0.763], ["O", 0.3213, 0.1549, 0.1377], ["O", 0.7467, 0.0221, 0.823], ["Al", 0.56, 0.3294, 0.1542], ["Al", 0.0175, 0.9689, 0.3982], ["Al", 0.6744, 0.137, 0.2892], ["O", 0.0807, 0.0216, 0.6635], ["N", 0.5409, 0.6086, 0.335], ["O", 0.5368, 0.4989, 0.7251], ["O", 0.4308, 0.561, 0.9133], ["O", 0.5712, 0.3177, 0.5505], ["O", 0.9007, 0.2019, 0.7748]]}, "run_times": ["r²SCAN and HSE06 on the channel's crystal in our DFT code (4 atoms): 11 s on 16 vCPUs (Intel Xeon).", "melt, quench and vibrations of the glass with PET-MAD, 6 runs (124 atoms): 2,934 to 4,886 s each on 4 vCPUs (AMD EPYC).", "r²SCAN relaxation of the glass in our DFT code, 6 runs (124 atoms): 130 to 419 s each on 16 vCPUs (Intel Xeon).", "levels of the glass in our DFT code, once with HSE06 and twice with dielectric-dependent PBE0, 6 runs (124 atoms): 230 to 488 s each on 16 vCPUs (Intel Xeon).", "melt and quench of the insulator on the channel with PET-MAD, 10 runs (312 atoms): 1,017 to 2,799 s each on 16 vCPUs (AMD EPYC, Intel Xeon).", "r²SCAN relaxation of the stack in our DFT code, 10 runs (402 atoms): 338 to 903 s each on 16 vCPUs (Intel Xeon)."]}